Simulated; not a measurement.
{"formula": "PtP2O7", "space_group": "P-1", "property": "relaxed structure and formation energy", "method": {"name": "r²SCAN", "program": "our DFT code", "known_error": "On oxides and halides in our tests, it missed measured formation enthalpies by 0.07 eV per atom and volumes by 1% on average. Its competing phases and elements may have used any of our builds. Put on one zero, their energies agreed within 0.13 meV per atom in nine of ten, but about one magnetic run in fifty ended in another state."}, "notes": ["A learned potential took the relaxation's first steps, and DFT finished it. No distortion of lower symmetry was looked for, except any that an order of spins or orbitals brings, so the crystal may be unstable against one.", "The values with spin–orbit coupling rest on a further run, with no atom moved. All the others leave it out. In our tests on six compounds, our DFT code and VASP differed by 0.01 eV per atom on average in the coupling's effect on the formation energy.", "The hull is built from a list of measured and predicted phases of these elements, in the same method. Most of those were relaxed by a learned potential and then loosely by DFT, which in a few left the potential's cell as it was.", "In our tests the cohesive energies of 22 transition metals missed by 0.4 eV per atom on average, and a compound carries its elements' errors in proportion.", "A label such as Pt1 counts that element's sites, in the structure's order.", "The formation energy is relative to fcc Pt, black P (measured enthalpies usually start from red P or else from white P, which lies higher) and O₂ molecules.", "In our tests on compounds of Rh, Ir, Pd, Pt or Au with oxygen or a halogen, the gap in r²SCAN was typically 30 to 50% narrower than HSE06's, which may itself be too wide."], "caution": "Some of these results are doubtful; see the notes after them.", "structure": {"cell": {"a": 4.744, "b": 6.844, "c": 7.981, "alpha": 91.67, "beta": 91.98, "gamma": 107.39}, "sites": [["Pt", "1a", 0, 0, 0], ["Pt", "1h", 0.5, 0.5, 0.5], ["P", "2i", 0.0436, 0.6476, 0.2674], ["P", "2i", 0.3832, 0.7496, 0.8117], ["O", "2i", 0.107, 0.3271, 0.571], ["O", "2i", 0.1435, 0.8393, 0.1673], ["O", "2i", 0.18, 0.5245, 0.8514], ["O", "2i", 0.1957, 0.8958, 0.815], ["O", "2i", 0.323, 0.5843, 0.2967], ["O", "2i", 0.3767, 0.2216, 0.0497], ["O", "2i", 0.481, 0.7484, 0.6312]], "relaxed_in": "r²SCAN", "before_relaxation": {"source": "a calculated one from the Open Quantum Materials Database", "space_group": "P-1", "cell": {"a": 4.745, "b": 6.732, "c": 7.903, "alpha": 91.2, "beta": 91.48, "gamma": 107.74}, "sites": [["Pt", "1a", 0, 0, 0], ["Pt", "1h", 0.5, 0.5, 0.5], ["P", "2i", 0.0481, 0.6464, 0.2659], ["P", "2i", 0.3864, 0.7556, 0.8083], ["O", "2i", 0.1024, 0.317, 0.5718], ["O", "2i", 0.1668, 0.8406, 0.162], ["O", "2i", 0.1825, 0.5244, 0.8524], ["O", "2i", 0.1975, 0.9045, 0.8073], ["O", "2i", 0.3187, 0.5707, 0.2908], ["O", "2i", 0.378, 0.2257, 0.0508], ["O", "2i", 0.4831, 0.76, 0.6234]]}}, "values": {"formation_energy_eV_per_atom": -1.77, "energy_above_hull_meV_per_atom": 0, "cohesive_energy_eV_per_atom": 5.0, "band_gap_eV": 1.97, "gap_is_direct": false, "least_direct_gap_eV": 2.06, "density_g_per_cm3": 4.96, "volume_Å3_per_atom": 12.35, "magnetic_order": "none", "formation_energy_with_spin_orbit_eV_per_atom": -1.782, "band_gap_with_spin_orbit_eV": 2.02, "least_direct_gap_with_spin_orbit_eV": 2.11, "dimensions_of_bonding": 3, "is_polar": false, "nearest_neighbours_Å": {"P–O": 1.52, "Pt–O": 1.98}, "neighbours": {"Pt1 and Pt2": "6 O at 1.98 to 2.00 Å [PtO₆ octahedron, angles 86 to 94°]", "P1 and P2": "4 O at 1.52 to 1.60 Å", "O1, O2, O4, O5, O6 and O7": "1 P at 1.52 to 1.53 Å and 1 Pt at 1.98 to 2.00 Å (P–O–Pt 125 to 142°)", "O3": "2 P at 1.59 and 1.60 Å (131° apart)"}, "lowest_mixture_of_other_formulas": [{"formula": "P2O5", "space_group": "Pnma", "share_of_atoms": 0.7, "formation_energy_eV_per_atom": -2.118, "structure_is_from": "the Materials Project"}, {"formula": "PtO2", "space_group": "Pnnm", "share_of_atoms": 0.3, "formation_energy_eV_per_atom": -0.625, "structure_is_from": "the Materials Project"}], "energy_above_that_mixture_meV_per_atom": -99}, "measured": ["Measured on PtP2O7 (phase not stated): density 4.85 g/cm³.", "Measured on P2PtO7 (P21/c): volume 12.11 Å³/atom (diffraction)."], "notes_on_the_results": {"notes": ["Through its 6 O, each Pt shares corners with 6 P. Through its 4 O, each P shares corners with 3 Pt and 1 P (P–O–P 131°).", "Another structure of this formula, a measured one (COD 1530994) in space group P2_1/c, lies 1 meV per atom below the crystal, which counts as a tie, and has nearly the same volume.", "No moments survive from a start with parallel spins.", "The band gap is indirect, from the zone-boundary point k = (0.5, −0.5, 0) to Γ. The least direct gap lies at the zone-boundary point k = (0.5, −0.5, 0). Here k is in the reciprocal axes of the conventional cell."]}, "run_times": {"relaxation_and_ground_state": ["The learned potential PET-MAD, first guess at the structure, which DFT may not use (20 atoms): 12 s on 4 vCPUs (AMD EPYC).", "Our DFT code, r²SCAN single point, 2 runs (20 atoms): 10 s (48 k-points, spin-polarised) and 12 s (160 k-points) on 16 vCPUs (AMD EPYC).", "Our DFT code, r²SCAN single point (20 atoms, 30 k-points): 9 s on 4 vCPUs (AMD EPYC).", "Our DFT code, r²SCAN relaxation (20 atoms, 48 k-points, 7 steps): 12 s on 16 vCPUs (AMD EPYC).", "Our DFT code, r²SCAN single point with band energies, 2 runs (20 atoms, 48 k-points): 8 s (bands at 32 k-points) and 14 s (bands at 141 k-points) on 16 vCPUs (AMD EPYC).", "Our DFT code, r²SCAN+SOC single point with band energies (20 atoms, 30 k-points, bands at 12 k-points): 13 s on 16 vCPUs (AMD EPYC).", "Together these used 20 vCPU-minutes."]}}